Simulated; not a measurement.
{"formula": "Na2Pb3ThTe6", "space_group": "C2/m", "property": "Bader charges", "method": {"name": "r²SCAN+rVV10, with Bader's analysis of the density", "program": "our DFT code", "known_error": "In our tests on over 100 crystals, our DFT code's and VASP's mean charges of an element differed by 0.01 e in the median, and by about 0.3 e at most, in perchlorates, where our DFT code's match a calculation with all the electrons."}, "notes": ["A Bader charge is not an oxidation state: in a salt it's usually smaller, and in an alloy it also counts how the atoms share the space.", "Our own script averages the atoms' charges, and gives any maximum of the density on a bond between two like atoms of a non-metal or metalloid to those atoms.", "The values leave out spin–orbit coupling.", "The remaining notes are on the crystal's structure and ground state.", "Without spin–orbit coupling, the gap in r²SCAN+rVV10 of a compound of Pb, Bi or Po can be far wider than the real one, as it is in PbTe and Bi₂Te₃.", "With spin–orbit coupling a gap in r²SCAN+rVV10 is usually too narrow, so it needn't be nearer the real one than the gap without."], "structure": {"cell": {"a": 7.875, "b": 13.622, "c": 7.957, "beta": 109.07}, "sites": [["Na", "4g", 0, 0.1682, 0], ["Pb", "2c", 0, 0, 0.5], ["Pb", "4h", 0, 0.3363, 0.5], ["Th", "2b", 0, 0.5, 0], ["Te", "4i", 0.2578, 0, 0.2474], ["Te", "8j", 0.2429, 0.3386, 0.2414]], "relaxed_in": "r²SCAN+rVV10", "starting_structure": "a calculated one from the Alexandria database"}, "values": {"mean_charges_e": {"Na": 0.85, "Pb": 0.81, "Th": 2.03, "Te": -1.03}, "mean_basin_volumes_Å3": {"Na": 10.2, "Pb": 27.5, "Th": 24.4, "Te": 46.0}}, "ground_state": {"method": "r²SCAN+rVV10", "program": "our DFT code", "energy_above_hull_meV_per_atom": 13, "magnetic_order": "none"}, "run_times": {"this_property": ["Our DFT code, r²SCAN+rVV10 single point with Bader charges (12 atoms, 96 k-points): 7 s on 16 vCPUs (AMD EPYC)."]}}